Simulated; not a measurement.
{"formula": "Mg2Pd8Te", "space_group": "Immm", "property": "electric field gradients and quadrupole couplings", "method": {"name": "r²SCAN", "program": "our DFT code", "known_error": "In our tests on 74 crystals, 83 quadrupole couplings of various elements lay typically 10% from the measured ones, and within 25% four times in five, though small ones can be far off."}, "notes": ["The gradients are for atoms at rest. Vzz is the tensor's principal value of largest size. A coupling is the size of eQVzz/h, for the isotope's tabulated quadrupole moment Q (Stone, IAEA, INDC(NDS)-0833, 2021). A site's number counts its element's sites in the structure's order.", "Spin–orbit coupling is left out, which can move the gradients at and beside Te. In our tests it moved some heavy elements' by next to nothing, and Bi's in Bi₂Se₃ by over half."], "caution": "Some of these results are doubtful; see the notes after them.", "structure": {"cell": {"a": 4.531, "b": 5.763, "c": 13.827}, "sites": [["Mg", "4i", 0, 0, 0.1875], ["Pd", "4g", 0, 0.239, 0], ["Pd", "4j", 0.5, 0, 0.319], ["Pd", "8l", 0, 0.2638, 0.3527], ["Te", "2c", 0.5, 0.5, 0]], "relaxed_in": "r²SCAN", "starting_structure": "a calculated one from the Alexandria database"}, "values": {"sites": {"Mg": {"Vzz_1e21_V_per_m2": -0.38, "asymmetry": 0.29, "Vzz_axis": "along a", "isotope": "25Mg", "quadrupole_coupling_size_MHz": 1.83, "highest_NQR_line_MHz": 0.539}, "Pd1": {"Vzz_1e21_V_per_m2": 3.7, "asymmetry": 0.57, "isotope": "105Pd", "quadrupole_coupling_size_MHz": 59.1, "highest_NQR_line_MHz": 16.8}, "Pd2": {"Vzz_1e21_V_per_m2": -2.06, "asymmetry": 0.77, "isotope": "105Pd", "quadrupole_coupling_size_MHz": 32.9, "highest_NQR_line_MHz": 9.05}, "Pd3": {"Vzz_1e21_V_per_m2": 2.6, "asymmetry": 0.83, "isotope": "105Pd", "quadrupole_coupling_size_MHz": 41.5, "highest_NQR_line_MHz": 11.3}, "Te": {"Vzz_1e21_V_per_m2": 10.2, "asymmetry": 0.89}}}, "ground_state": {"method": "r²SCAN", "program": "our DFT code", "energy_above_hull_meV_per_atom": 63, "magnetic_order": "none"}, "notes_on_the_results": {"notes": ["The gradient at Pd1, Pd2 and Pd3 is what is left of large parts that cancel. In our repeats of gradients over 0.3 × 10²¹ V/m² that passed our other checks, our DFT code's and VASP's sizes differed by over a quarter at 3 of 36 sites of Pd and 12 of 55 of Pt.", "At Pd1, Pd2, Pd3 and Te, a coarser mesh of k-points may change the gradient by up to a quarter, or by 0.04 × 10²¹ V/m² where it is small.", "Where the asymmetry is near 1, Vzz's sign and axis say little."]}, "run_times": {"this_property": ["Our DFT code, r²SCAN single point with electric field gradients (11 atoms, 1,125 k-points): 11 s on 16 vCPUs (AMD EPYC).", "Our DFT code, r²SCAN single point with electric field gradients (11 atoms, 480 k-points): 34 s on 4 vCPUs (Intel Xeon).", "Together these used 5.2 vCPU-minutes."]}}